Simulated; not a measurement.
{"formula": "Ti2Ta2Mo3", "space_group": "C2/m", "property": "orbital make-up of the electronic states", "method": {"name": "r²SCAN, with Löwdin's projections of the states", "program": "our DFT code", "known_error": "In our tests on 61 crystals, our DFT code and VASP agreed within 0.05 eV on a centre and 1 point on a share nine times in ten, but another choice of orbitals often changes a share by 10 to 60% of itself, and typically moves a centre by 0.1 eV, or by 0.3 for an early metal's d and 0.7 for a metal's p."}, "notes": ["Our DFT code projects the states on free atoms' orbitals, made orthogonal by Löwdin's method, and our own script averages over energy, so counts and shares are approximate.", "A shell's centre is the mean energy of the middle 80% of its filled states, over all its element's atoms, and its marks are the means around their 10% and 90% points. Its count includes its share of the bonds, so a formally empty shell has one too.", "Energies are from the Fermi level, and states are counted down to −17 eV. A shell may have gaps between its marks, so its centre is a mean and needn't be a level. Weight in a distant band can pull a mark far out, and the centre too.", "Densities of states are of both spins, and are converged to about 5%, except beside narrow peaks and in dips. Those at the Fermi level are averaged over about 0.1 eV, so beside a steep edge they take in its tail.", "The rest of the states lies in shells that aren't named, such as most elements' outer s, or in no orbital, as between the atoms. Most metals' empty p shells aren't projected on, so their neighbours' counts and shares take in part of that weight.", "These states are calculated without spin–orbit coupling, which would split Ta 5d."], "structure": {"cell": {"a": 9.723, "b": 4.463, "c": 5.357, "beta": 97.17}, "sites": [["Ti", "4i", 0.2784, 0, 0.1622], ["Ta", "4i", 0.421, 0, 0.7187], ["Mo", "2a", 0, 0, 0], ["Mo", "4i", 0.137, 0, 0.5803]], "relaxed_in": "r²SCAN", "starting_structure": "a calculated one from the Alexandria database"}, "values": {"filled_shells": {"Ti 3d": {"electrons_per_atom": 2.8, "centre_eV": -1.43, "lower_mark_eV": -3.4, "upper_mark_eV": -0.2}, "Ta 5d": {"electrons_per_atom": 4.0, "centre_eV": -2.02, "lower_mark_eV": -3.7, "upper_mark_eV": -0.5}, "Mo 4d": {"electrons_per_atom": 5.4, "centre_eV": -2.01, "lower_mark_eV": -3.7, "upper_mark_eV": -0.6}}, "states_at_the_fermi_level_per_eV_per_atom": 1.05, "mean_states_per_eV_per_atom_in_ranges_from_the_fermi_level": {"−1.5 to 0 eV": 1.25, "−0.3 to 0 eV": 1.18, "0 to 0.3 eV": 0.84, "0 to 1.5 eV": 0.6}, "shares_at_the_fermi_level_percent": {"Ti 3d": 36, "Mo 4d": 30, "Ta 5d": 19, "the rest": 15}, "states_at_the_fermi_level_per_eV_per_atom_of_its_element": {"Ti 3d": 1.33, "Ta 5d": 0.71, "Mo 4d": 0.74}}, "ground_state": {"method": "r²SCAN", "program": "our DFT code", "energy_above_hull_meV_per_atom": 28, "magnetic_order": "none"}, "notes_on_the_results": {"notes": ["Within 1.5 eV of the Fermi level the density of states, per eV and atom and averaged over about 0.1 eV, is highest (1.42) at −0.85 eV. It stays above half of that from −2.23 to +0.23 eV, which reaches beyond those 1.5 eV. Within 1.5 eV of the Fermi level it is lowest (0.44) at +0.95 eV."]}, "run_times": {"this_property": ["Our DFT code, r²SCAN single point with density of states (7 atoms, 567 k-points, 3,328-point k-mesh for the density of states): 34 s on 16 vCPUs (AMD EPYC)."]}}